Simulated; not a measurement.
{"formula": "PuCl3", "space_group": "R-3", "property": "refractive index and optical absorption", "method": {"name": "r²SCAN+rVV10 by independent particles, moved to HSE06's gap, without excitons, local fields, phonons or spin–orbit coupling", "program": "dft", "known_error": "We have no test on magnets, and in our tests on 54 other crystals with direct gaps over 1.2 eV, it missed the refractive index measured below the gap by 3% on average."}, "notes": ["Spin–orbit coupling, which is left out, splits a partly filled f shell, and may change the gap and this spectrum markedly.", "The onsets share the error of HSE06's gap. We have no test on such magnets, and in our tests on four magnetic dioxides of actinides HSE06 missed the measured gap by 0.3 eV on average.", "The remaining notes are on the crystal's structure and ground state.", "A partly filled 5f shell has several states in r²SCAN, and a calculation can end in one that is up to 0.1 eV per atom above the lowest, with another gap and another ranking of the magnetic orders.", "r²SCAN puts the filled 5f levels of plutonium too high and the empty ones too low, so the real gap may be much wider than r²SCAN's, as it was by 1.5 to 2 eV in our tests of three dioxides.", "With spin–orbit coupling a gap in r²SCAN+rVV10 is usually too narrow, so it needn't be nearer the real one than the gap without.", "r²SCAN+rVV10 can choose the wrong magnetic order, or give one to a crystal that really has none."], "caution": "Some of these results are doubtful; see the notes after them.", "values": {"refractive_index_at_long_wavelengths": 1.72, "electronic_permittivity": 2.96, "refractive_index_at_589_nm": 1.75, "refractive_index_at_589_nm_by_polarisation": {"across c": 1.78, "along c": 1.69}, "birefringence_at_long_wavelengths": 0.087, "birefringence_at_589_nm": 0.103, "abbe_number": 35, "onset_of_direct_absorption_at_1_per_μm_eV": 3.59, "onset_above_band_gap_eV": 0.13, "onset_of_direct_absorption_at_10_per_μm_eV": 3.7, "direct_absorption_at_589_nm_per_μm": 0, "efficiency_of_an_ideal_solar_cell_0.5_μm_thick_by_direct_absorption_percent": 0.8}, "structure": {"cell": {"a": 7.135, "c": 17.436}, "sites": [["Pu", "6c", 0, 0, 0.1674], ["Cl", "18f", 0.0009, 0.3553, 0.5833]], "relaxed_in": "r²SCAN+rVV10", "starting_structure": "a calculated one from the Alexandria database"}, "ground_state": {"method": "r²SCAN+rVV10", "program": "dft", "energy_above_hull_meV_per_atom": 104, "magnetic_order": "antiferromagnetic"}, "notes_on_the_results": {"notes": ["Every transition is moved up by 2.46 eV, which makes the least direct gap 3.47 eV, as in HSE06. That is also its band gap, to within 0.02 eV.", "The transition across r²SCAN+rVV10's least direct gap is forbidden or nearly so: its Kane energy 2|p|²/m is under 0.01 eV. No transition at that point up to 3.0 eV higher has a mean Kane energy of 1 eV.", "Some polarisation reaches 1 per μm at 3.58 eV, but from 4.55 to 5.07 eV none does, and only at 5.50 eV do they all. By axis, it is first reached at 3.59 eV across c and 5.11 eV along c. In between, the strongest absorption falls back to 0.00 per μm, at 4.87 eV.", "Up to 10 eV, the mean ε₂, smoothed by 0.1 eV, has peaks of 0.44 at 3.7 eV, 2.2 at 6.6 eV and 3.2 at 9.8 eV.", "The shift exceeds the gap that it corrects, so the strength of the absorption near the edge is uncertain. Where that absorption is strong, the index is uncertain too, even at long wavelengths. In a magnet one shift for all transitions is crude, and those within an ion's own shell, which colour many such crystals, are missing. Its magnetic order, with its orbitals, has less symmetry than the given structure, and so adds to any difference between polarisations. Domains, or warmth, would average that part out. Local fields would lower the index and the absorption most for light polarised perpendicular to its layers. In our tests on four layered semiconductors, that index less the one within the layers was 0.2 to 0.6 too high, so a large birefringence may be half the real one, and a small one many times too small or of the wrong sign. With Pu, spin–orbit coupling could lower the edge by anything from almost nothing to about 1.2 eV, and no value from this spectrum is corrected for that. If p, d or f levels of Pu form a band edge, spin–orbit coupling mixes them, which can brighten a weak or forbidden transition, though not one that parity forbids, and can shrink the spread between polarisations. r²SCAN+rVV10 misplaces the f levels of Pu, so the transitions from or to them are unreliable.", "The order of its spins splits polarisations that the given structure makes alike, so the spread of the onsets is unsure, and the birefringence may owe something to that order.", "A weaker band lies below the main absorption, and the onset at 1 per μm may be either's.", "The remaining notes are on the crystal's structure and ground state.", "The crystal lies 104 meV per atom above another structure of this formula, a measured one (COD 1536863) in space group P6_3/m.", "The ground state's moments on plutonium are the spins alone, without the orbital moments that spin–orbit coupling brings. The real moments on plutonium, and their order, may be quite different, or they may vanish.", "In its magnetic order, a distortion strains the crystal by up to 0.7% and shifts atoms by up to 0.08 Å, which is averaged out in the structure that is given."]}, "run_times": {"this_property": ["HSE06 single point with band energies, 2 runs (16 atoms, 18 k-points, bands at 6 k-points, spin-polarised): 10 to 11 min each on 32 vCPUs.", "PBEsol+U single point, 8 runs (16 atoms, 4 k-points, spin-polarised): 30 s to 6.2 min each on 4 vCPUs (Intel Xeon), summing to 33 min.", "PBEsol+U search for the lowest filling of the orbitals (16 atoms, 4 k-points, spin-polarised, light settings): 5.7 min on 4 vCPUs (Intel Xeon).", "r²SCAN+rVV10 single point with independent-particle optics, 2 runs (16 atoms, 108 k-points, spin-polarised): 5.2 min (1 k-point for the optics, 75 empty bands) and 36 min (137 empty bands, k·p interpolation between the k-points) on 16 vCPUs (Intel Xeon).", "Together these used 25 vCPU-hours."]}}